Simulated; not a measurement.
{"formula": "SnSi2As4", "space_group": "P-42m", "property": "phonon spectrum", "method": {"name": "harmonic phonons by finite displacements in r²SCAN", "program": "The DFT code for the forces and phonopy 4.13 for the interpolation, with our own scripts for the force constants and sums", "known_error": "In our tests on crystals that r²SCAN makes metals without moments, the entropy at 298 K was typically 2% from the measured one and at worst 13% too low (13 crystals), the highest optical frequency at Γ, without any longitudinal shift, typically 4% and at worst 14% (14), and the zone's boundary wasn't tested."}, "notes": ["The force constants are from frozen waves at 6 distinct wavevectors, on a superlattice that is at least 10 Å across.", "The sums over the modes are given whether or not the crystal survives to each temperature, and leave out anharmonicity and thermal expansion.", "The k-points can move a metal's low modes far: in our tests a denser mesh raised one by half in one metal, and made a large imaginary one real in another.", "An instability that the Fermi surface causes between the calculated wavevectors could be missed, as could a weak one to a uniform strain.", "The Debye temperature is that of a Debye spectrum with the same mean frequency, and can lie far from the usual one, which rests on the sound waves.", "The dispersion's lines are in the reciprocal axes of the conventional cell, and run from Γ up to the wave that doubles the primitive cell. A point with * is interpolated, which is least sure for the lowest branches, and can make a real mode imaginary. Without the LO–TO splitting, its longitudinal modes may be too low at ζ = 0, and any interpolated point is less sure.", "The values leave out spin–orbit coupling."], "caution": "Some of these results are doubtful; see the notes after them.", "values": {"has_imaginary_modes": false, "highest_frequency_cm-1": 421, "optical_frequencies_at_gamma_cm-1": [77, 77, 101, 102, 126, 126, 187, 205, 208, 213, 230, 230, 308, 308, 332, 386, 386, 415], "frequencies_at_zone_boundary_cm-1": {"A": [39, 39, 46, 72, 79, 79, 88, 90, 180, 199, 199, 211, 212, 230, 230, 298, 335, 382, 382, 385, 391], "M": [50, 65, 65, 95, 95, 102, 107, 108, 162, 168, 181, 181, 226, 226, 230, 296, 326, 359, 374, 380, 380], "Z": [51, 51, 75, 75, 89, 121, 127, 137, 137, 168, 171, 192, 224, 224, 232, 305, 305, 332, 365, 365, 421], "R": [55, 69, 86, 88, 93, 104, 107, 150, 160, 162, 177, 186, 215, 220, 245, 307, 310, 356, 357, 370, 389], "X": [58, 64, 71, 87, 94, 107, 112, 149, 159, 167, 169, 192, 216, 217, 245, 302, 317, 354, 359, 370, 389]}, "dispersion_cm-1": {"(ζ, 0, 0)": {"ζ = 0": [0, 0, 0, 77, 77, 101, 102, 126, 126, 187, 205, 208, 213, 230, 230, 308, 308, 332, 386, 386, 415], "ζ = 1/8*": [19, 22, 34, 79, 81, 100, 101, 129, 130, 185, 202, 208, 209, 229, 234, 307, 309, 333, 383, 386, 410], "ζ = 1/4*": [36, 43, 64, 79, 90, 98, 101, 137, 138, 178, 194, 201, 209, 227, 239, 305, 313, 335, 377, 387, 396], "ζ = 3/8*": [50, 59, 73, 86, 92, 101, 108, 146, 150, 169, 181, 195, 212, 222, 243, 303, 316, 342, 371, 377, 389], "ζ = 1/2": [58, 64, 71, 87, 94, 107, 112, 149, 159, 167, 169, 192, 216, 217, 245, 302, 317, 354, 359, 370, 389]}, "(ζ, ζ, 0)": {"ζ = 0": [0, 0, 0, 77, 77, 101, 102, 126, 126, 187, 205, 208, 213, 230, 230, 308, 308, 332, 386, 386, 415], "ζ = 1/8*": [24, 27, 50, 79, 83, 100, 101, 131, 134, 182, 200, 205, 209, 230, 235, 306, 311, 334, 383, 385, 406], "ζ = 1/4*": [42, 54, 80, 81, 86, 95, 109, 134, 153, 172, 186, 190, 211, 229, 238, 302, 317, 345, 375, 382, 388], "ζ = 3/8*": [51, 70, 72, 82, 94, 100, 110, 119, 163, 169, 180, 181, 218, 227, 236, 298, 323, 364, 366, 378, 380], "ζ = 1/2": [50, 65, 65, 95, 95, 102, 107, 108, 162, 168, 181, 181, 226, 226, 230, 296, 326, 359, 374, 380, 380]}, "(0, 0, ζ)": {"ζ = 0": [0, 0, 0, 77, 77, 101, 102, 126, 126, 187, 205, 208, 213, 230, 230, 308, 308, 332, 386, 386, 415], "ζ = 1/8*": [18, 18, 31, 77, 77, 103, 105, 127, 127, 185, 199, 204, 220, 229, 229, 307, 307, 332, 383, 383, 416], "ζ = 1/4*": [34, 34, 60, 77, 77, 110, 114, 131, 131, 180, 186, 199, 227, 227, 227, 306, 306, 332, 376, 376, 418], "ζ = 3/8*": [46, 46, 76, 76, 81, 117, 123, 135, 135, 174, 174, 194, 225, 225, 231, 305, 305, 332, 368, 368, 420], "ζ = 1/2": [51, 51, 75, 75, 89, 121, 127, 137, 137, 168, 171, 192, 224, 224, 232, 305, 305, 332, 365, 365, 421]}}, "density_of_states": {"bin_width_cm-1": 25, "percent_of_modes": [0, 3, 10, 15, 7, 5, 7, 10, 7, 8, 0, 1, 8, 3, 6, 9, 1]}, "mean_frequency_cm-1": 199, "mean_frequency_by_element_cm-1": {"Sn": 134, "Si": 311, "As": 159}, "debye_temperature_of_the_mean_frequency_K": 382, "widest_gap_cm-1": 51, "branch_groups": [{"branches": 15, "range_cm-1": [0, 245], "kinetic_energy_percent": {"As": 73, "Sn": 20}}, {"branches": 6, "range_cm-1": [296, 421], "kinetic_energy_percent": {"Si": 83, "As": 17}}], "zero_point_energy_meV_per_atom": 37.0, "vibrational_free_energy_meV_per_atom": {"50 K": 36, "100 K": 33, "200 K": 14, "298 K": -14, "600 K": -142, "1000 K": -370}, "vibrational_entropy_J_per_K_mol_atoms": {"50 K": 3.9, "100 K": 11.0, "200 K": 23.1, "298 K": 31.8, "600 K": 48.4, "1000 K": 60.9}, "isochoric_heat_capacity_J_per_K_mol_atoms": {"50 K": 7.0, "100 K": 14.0, "200 K": 20.5, "298 K": 22.7, "600 K": 24.3, "1000 K": 24.7}, "isochoric_specific_heat_at_298_K_J_per_g_K": 0.335, "mean_on_site_force_constant_N_per_m": {"Sn": 164, "Si": 176, "As": 141}, "rms_displacement_along_one_axis_at_298_K_Å": {"Sn": 0.096, "Si": 0.097, "As": 0.1}, "rms_displacement_along_one_axis_at_0_K_Å": {"Sn": 0.038, "Si": 0.051, "As": 0.044}, "rms_displacement_by_axis_at_298_K_Å": {"Sn": {"c": 0.088, "perpendicular to c": 0.099}, "Si": {"c": 0.103, "perpendicular to c": 0.094}, "As": {"c": 0.103, "perpendicular to c": 0.098}}}, "structure": {"cell": {"a": 5.406, "c": 5.717}, "sites": [["Sn", "1a", 0, 0, 0], ["Si", "2f", 0.5, 0, 0.5], ["As", "4n", 0.2889, 0.2889, 0.2479]], "relaxed_in": "r²SCAN", "starting_structure": "a calculated one from the Alexandria database"}, "ground_state": {"method": "r²SCAN", "program": "dft", "energy_above_hull_meV_per_atom": 69, "magnetic_order": "none"}, "notes_on_the_results": {"notes": ["With so small a gap the electrons are smeared by 0.15 eV, as a metal's are, which can put some of them across it.", "The band gap in r²SCAN is too small for Born charges, so the LO–TO splitting is left out near Γ, and the top of each band of modes may be too low. So may the highest frequency, and any gap between the bands may be too wide or not be real.", "The zone's boundary is listed only where a wave doubles the cell. The softest mode there has 52% of its kinetic energy on As and 42% on Sn. Sn moves furthest.", "It's calculated as a metal, without LO–TO splitting, so if the real crystal has a gap, the top of each band of modes may be too low.", "The remaining notes are on the crystal's structure and ground state.", "In r²SCAN, a gap as narrow as this crystal's is often half the real one, or less."]}, "run_times": {"this_property": ["r²SCAN single point (7 atoms, 768 k-points): 17 s on 4 vCPUs (AMD EPYC).", "r²SCAN single point, 31 runs: from 13 s (7 atoms, 768 k-points) to 50 s (14 atoms, 384 k-points) on 16 vCPUs, summing to 19 min.", "phonopy, phonon spectrum and thermal properties from given force constants (7 atoms): 2 s on 4 vCPUs (Intel Xeon).", "phonopy, phonon density of states from given force constants (7 atoms): 1 s on 4 vCPUs (Intel Xeon).", "phonopy, phonon dispersion from given force constants (7 atoms): 1 s on 4 vCPUs (Intel Xeon).", "Together these used 5.0 vCPU-hours."]}}